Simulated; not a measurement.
{"material": "amorphous Hf₀.₇Ge₀.₃O₂ on monolayer MoSe₂", "family": "amorphous insulators on monolayer channels", "design": {"channel": "MoSe2", "host": "Hf", "guest": "Ge", "share": 0.3, "nitrogen": 0}, "what": "one periodic stack of amorphous Hf₀.₇Ge₀.₃O₂ and monolayer MoSe₂, with two interfaces", "formula": "Hf28Mo12Ge12H8O84Se24", "method": "A stack is periodic, with one perfect trigonal prismatic sheet of 12 formula units between the two faces of a film of the insulator. The film was melted and quenched alone by the learned potential PET-MAD, with every mass set to 25 u, and four hydrogens on each face, which extra anions balance (two H₂O in an oxide). Restraints kept it within 21 Å, the anions apart, and each hydrogen on an anion near its face. That potential, with D3's dispersion, laid the sheet on the film and set the stack's height. Then r²SCAN+rVV10 relaxed its atoms for up to about eight steps at Γ, and r²SCAN at one other k-point lined up the sheet and the film's middle by the potentials at their atoms. The insulator's edges are medians over 6 cells of the glass alone, which PET-MAD quenched and r²SCAN relaxed. They are from PBE0 with 1/ε∞ of exact exchange, in one snapshot of PET-MAD's zero-point and 300 K vibrations. The sheet is cut from the 2H crystal, as r²SCAN+rVV10 relaxes that. Its edges are the free sheet's in HSE06, each moved as spin–orbit coupling moves r²SCAN's. The code is our DFT code, but for the crystal, the spin–orbit shifts and the glass's ε∞, which are VASP's.", "check_against_measurements": {"summary": "This method failed its check, against 20 barriers for holes by photoemission on MoS₂ and WS₂ of one or more layers. A change of insulator was 1.31 eV off (root mean square), where 0.5 was allowed and predicting no change gives 1.28. The values were 1.0 eV off, and the worst, one each of TiO₂ and ZnO, 2.5 eV. Three changes of channel on silica were 0.95 eV off, against 0.57. Six conduction edges by internal photoemission were from 0.4 eV too low to 1.4 eV too high. These figures are from before hydrogen was tethered to the anions in the melt. The channel's gap, which the barrier for electrons subtracts, is unchecked, as are the density, the permittivity and the bonds.", "properties": {}}, "caveats": ["The barriers rest on the dipoles of the film's faces, which the potential and the assumed amount of hydrogen set, and the standard errors leave that out. The potential feels no long-range field, and nothing keeps a film unpolarised. So a stack's barriers are for the film's middle, between faces whose own can differ by 2 eV. An insulator that is grown on a sheet may meet it quite differently, and its screening of the sheet's gap isn't included.", "A stack has a gap if r²SCAN gives it over 0.3 eV at its one k-point. The others are averaged in, and the mean is unsound if they are the majority.", "By our own rule, a cell is partly crystallised if its cations' strongest Bragg peak is over half a perfect crystal's. Glassy ones have 0.15 to 0.4 of it, and some lie between.", "The hybrid's gaps of these glasses can miss those of real films by about 2 eV either way. Silica's is 9.9 eV against a measured 8.9 (Afanas'ev and Stesmans, 2000).", "The quick quench leaves defects in some films, such as molecules of water, or silicon with under four anions."], "this_stack": {"electron_barrier_ev": 1.693, "hole_barrier_ev": 2.558, "r2scan_gap_at_one_k_point_ev": 1.999}, "mean_of_all_stacks": {"electron_barrier_ev": 1.415, "hole_barrier_ev": 2.844, "percent_with_a_gap": 100.0}, "partly_crystallised": false, "strongest_bragg_peak_of_the_cations": 0.288, "closest_pair_across_without_hydrogen": {"atoms": "Se–O", "angstrom": 3.01}, "hydrogens_on_no_anion": 0, "oxygens_with_two_or_more_hydrogens": 0, "quench_ps": 14.4, "structure_from_learned_potential": {"lattice_angstrom": [[11.46, 0.0, 0.0], [-5.73, 9.924, 0.0], [0.0, 0.0, 23.164]], "sites_fractional": [["Mo", 0.1847, 0.6686, 0.062], ["Se", 0.8503, 0.3355, 0.9897], ["Se", 0.8501, 0.3349, 0.1328], ["Mo", 0.3495, 0.0012, 0.0623], ["Se", 0.0179, 0.6677, 0.9906], ["Se", 0.0171, 0.6678, 0.1333], ["Mo", 0.183, 0.1668, 0.0611], ["Se", 0.8502, 0.8344, 0.9902], ["Se", 0.8495, 0.834, 0.1329], ["Mo", 0.3501, 0.501, 0.0609], ["Se", 0.0171, 0.1682, 0.9897], ["Se", 0.0175, 0.1681, 0.1329], ["Mo", 0.5191, 0.8358, 0.0625], ["Se", 0.1836, 0.5025, 0.9898], ["Se", 0.1839, 0.5007, 0.1328], ["Mo", 0.517, 0.3348, 0.0602], ["Se", 0.1832, 0.0, 0.9903], ["Se", 0.1824, 0.0012, 0.1335], ["Mo", 0.6831, 0.6678, 0.0613], ["Se", 0.3499, 0.3342, 0.9892], ["Se", 0.3505, 0.3338, 0.1314], ["Mo", 0.8506, 0.0015, 0.0617], ["Se", 0.5169, 0.6687, 0.9901], ["Se", 0.5159, 0.6664, 0.1326], ["Mo", 0.6847, 0.1676, 0.0611], ["Se", 0.3536, 0.8371, 0.9924], ["Se", 0.3508, 0.8349, 0.134], ["Mo", 0.8498, 0.5015, 0.0615], ["Se", 0.5166, 0.1669, 0.9897], ["Se", 0.5176, 0.1679, 0.1313], ["Mo", 0.0168, 0.8344, 0.062], ["Se", 0.6842, 0.5019, 0.9891], ["Se", 0.6821, 0.5009, 0.132], ["Mo", 0.0169, 0.3344, 0.0613], ["Se", 0.6845, 0.0011, 0.99], ["Se", 0.6851, 0.0025, 0.1336], ["O", 0.6959, 0.9599, 0.5031], ["O", 0.6583, 0.4557, 0.732], ["O", 0.6661, 0.229, 0.7735], ["O", 0.2209, 0.2109, 0.5082], ["O", 0.4606, 0.2133, 0.6975], ["O", 0.9143, 0.401, 0.3093], ["Hf", 0.5151, 0.0127, 0.35], ["Hf", 0.352, 0.5389, 0.7284], ["Hf", 0.1924, 0.9169, 0.354], ["Hf", 0.7216, 0.1084, 0.8177], ["Hf", 0.7201, 0.3908, 0.3073], ["O", 0.4359, 0.1675, 0.5247], ["O", 0.1704, 0.7427, 0.6659], ["Ge", 0.2379, 0.5621, 0.5913], ["O", 0.4053, 0.9195, 0.5208], ["O", 0.1702, 0.4674, 0.7704], ["Hf", 0.3516, 0.6882, 0.383], ["O", 0.3413, 0.2887, 0.3936], ["O", 0.3908, 0.9572, 0.6536], ["O", 0.9746, 0.4545, 0.474], ["O", 0.9549, 0.7224, 0.7269], ["Hf", 0.9743, 0.0242, 0.3299], ["O", 0.3427, 0.3683, 0.2696], ["Hf", 0.0922, 0.2004, 0.5778], ["Hf", 0.0467, 0.2763, 0.7999], ["Hf", 0.3048, 0.1621, 0.7713], ["O", 0.336, 0.3097, 0.6135], ["Hf", 0.0233, 0.6042, 0.3314], ["Hf", 0.2498, 0.8296, 0.585], ["O", 0.652, 0.9966, 0.742], ["O", 0.6996, 0.6614, 0.3938], ["O", 0.1585, 0.3701, 0.4244], ["O", 0.5511, 0.303, 0.254], ["Hf", 0.3756, 0.2356, 0.313], ["O", 0.6065, 0.4332, 0.5911], ["O", 0.5625, 0.3664, 0.3544], ["Ge", 0.0002, 0.3261, 0.4544], ["O", 0.4205, 0.4601, 0.4823], ["O", 0.6924, 0.187, 0.3162], ["Ge", 0.6288, 0.3584, 0.7953], ["O", 0.8401, 0.9062, 0.7205], ["O", 0.5922, 0.6987, 0.5481], ["O", 0.7825, 0.3413, 0.5591], ["O", 0.5251, 0.851, 0.3214], ["O", 0.367, 0.3742, 0.7325], ["O", 0.7446, 0.9386, 0.8387], ["O", 0.8365, 0.5534, 0.3669], ["O", 0.9538, 0.1754, 0.2965], ["Ge", 0.6578, 0.7399, 0.6173], ["O", 0.231, 0.5448, 0.6674], ["O", 0.5465, 0.6094, 0.6684], ["O", 0.1449, 0.5777, 0.382], ["O", 0.894, 0.8249, 0.4618], ["O", 0.8043, 0.9489, 0.383], ["O", 0.9417, 0.4547, 0.6668], ["Hf", 0.8326, 0.062, 0.6746], ["O", 0.2712, 0.0172, 0.4295], ["O", 0.2445, 0.7324, 0.8822], ["Ge", 0.8801, 0.7208, 0.401], ["O", 0.6795, 0.8971, 0.6356], ["O", 0.8737, 0.6143, 0.5275], ["O", 0.1541, 0.1867, 0.8], ["Ge", 0.4234, 0.5372, 0.2854], ["O", 0.9766, 0.5398, 0.7925], ["O", 0.9052, 0.1865, 0.7446], ["O", 0.3081, 0.6038, 0.2833], ["Ge", 0.1982, 0.2419, 0.4364], ["O", 0.801, 0.8918, 0.2801], ["O", 0.1801, 0.9826, 0.7205], ["Hf", 0.8671, 0.0028, 0.4698], ["O", 0.05, 0.0998, 0.4112], ["O", 0.5439, 0.0078, 0.8587], ["Hf", 0.5114, 0.4013, 0.6719], ["O", 0.4433, 0.5652, 0.3625], ["Hf", 0.5534, 0.1018, 0.7018], ["O", 0.2413, 0.7682, 0.7684], ["Ge", 0.7351, 0.4589, 0.5391], ["O", 0.8428, 0.5417, 0.2534], ["O", 0.249, 0.0076, 0.8429], ["O", 0.1034, 0.8897, 0.6092], ["O", 0.8678, 0.2186, 0.4069], ["O", 0.9007, 0.2228, 0.857], ["O", 0.974, 0.0, 0.5403], ["O", 0.3885, 0.0618, 0.3138], ["O", 0.9404, 0.2279, 0.6147], ["O", 0.6274, 0.4197, 0.4788], ["O", 0.4634, 0.2683, 0.8199], ["O", 0.9719, 0.2, 0.5041], ["Hf", 0.5357, 0.4777, 0.4183], ["O", 0.7389, 0.465, 0.846], ["Hf", 0.9652, 0.8161, 0.5441], ["Hf", 0.1174, 0.6454, 0.4724], ["O", 0.1331, 0.6233, 0.5636], ["O", 0.1344, 0.8146, 0.513], ["Hf", 0.6724, 0.8077, 0.7709], ["O", 0.0499, 0.7288, 0.4074], ["O", 0.4013, 0.0127, 0.7622], ["O", 0.9716, 0.8455, 0.3466], ["O", 0.3795, 0.7257, 0.5841], ["O", 0.1749, 0.0792, 0.3136], ["O", 0.7195, 0.1754, 0.6536], ["O", 0.3046, 0.6741, 0.4687], ["O", 0.7261, 0.6914, 0.8028], ["O", 0.5439, 0.0849, 0.4275], ["Hf", 0.9884, 0.8821, 0.6803], ["Ge", 0.2661, 0.8869, 0.7125], ["Ge", 0.4073, 0.0453, 0.4742], ["O", 0.8292, 0.767, 0.6162], ["O", 0.9949, 0.7888, 0.8577], ["Hf", 0.8722, 0.64, 0.8044], ["Hf", 0.5117, 0.802, 0.5093], ["O", 0.0183, 0.0768, 0.6508], ["O", 0.1419, 0.771, 0.2932], ["Ge", 0.8555, 0.3205, 0.6213], ["Hf", 0.6498, 0.7836, 0.3441], ["Hf", 0.4234, 0.3294, 0.5384], ["O", 0.1833, 0.4064, 0.5623], ["Hf", 0.3499, 0.901, 0.8384], ["O", 0.332, 0.8522, 0.3771], ["O", 0.4721, 0.6977, 0.7714], ["Ge", 0.8654, 0.2366, 0.3321], ["O", 0.5372, 0.7748, 0.4244], ["Hf", 0.0804, 0.5789, 0.7236], ["O", 0.5888, 0.6531, 0.2699], ["H", 0.545, 0.2623, 0.2165], ["H", 0.3373, 0.678, 0.2565], ["H", 0.7872, 0.8527, 0.2421], ["H", 0.8195, 0.6071, 0.2401], ["H", 0.1521, 0.9469, 0.85], ["H", 0.1651, 0.6605, 0.864], ["H", 0.8049, 0.9349, 0.8664], ["H", 0.9747, 0.7861, 0.8981]]}, "structure_after_r2scan": {"lattice_angstrom": [[11.46, 0.0, 0.0], [-5.73, 9.924, 0.0], [0.0, 0.0, 23.164]], "sites_fractional": [["Mo", 0.2022, 0.6972, 0.0572], ["Se", 0.8696, 0.3655, 0.9846], ["Se", 0.8672, 0.3638, 0.1289], ["Mo", 0.3673, 0.0308, 0.0564], ["Se", 0.0356, 0.6974, 0.9865], ["Se", 0.0349, 0.6971, 0.1291], ["Mo", 0.2024, 0.1983, 0.0571], ["Se", 0.8691, 0.865, 0.9854], ["Se", 0.8679, 0.8644, 0.1288], ["Mo", 0.3684, 0.5312, 0.0566], ["Se", 0.0362, 0.1988, 0.9853], ["Se", 0.0357, 0.1979, 0.1292], ["Mo", 0.5357, 0.8657, 0.0563], ["Se", 0.2006, 0.5295, 0.9855], ["Se", 0.2023, 0.5307, 0.1291], ["Mo", 0.5357, 0.366, 0.0555], ["Se", 0.2005, 0.0314, 0.9852], ["Se", 0.2025, 0.0318, 0.1291], ["Mo", 0.7013, 0.6981, 0.0568], ["Se", 0.3678, 0.3647, 0.9842], ["Se", 0.3702, 0.3655, 0.128], ["Mo", 0.8691, 0.0319, 0.057], ["Se", 0.535, 0.6982, 0.9845], ["Se", 0.5344, 0.6989, 0.1282], ["Mo", 0.7033, 0.198, 0.0558], ["Se", 0.3675, 0.8647, 0.9854], ["Se", 0.369, 0.8651, 0.1285], ["Mo", 0.8673, 0.5305, 0.0571], ["Se", 0.5353, 0.1977, 0.9839], ["Se", 0.5357, 0.1979, 0.1259], ["Mo", 0.0354, 0.8649, 0.0575], ["Se", 0.7028, 0.5331, 0.9844], ["Se", 0.7003, 0.5312, 0.1282], ["Mo", 0.0347, 0.3641, 0.0575], ["Se", 0.7034, 0.0313, 0.9845], ["Se", 0.702, 0.0318, 0.1285], ["O", 0.6897, 0.9501, 0.5035], ["O", 0.6613, 0.4414, 0.7405], ["O", 0.654, 0.2071, 0.781], ["O", 0.2193, 0.2114, 0.5134], ["O", 0.4509, 0.211, 0.7089], ["O", 0.9139, 0.3987, 0.3099], ["Hf", 0.5132, 0.0115, 0.3519], ["Hf", 0.3078, 0.5321, 0.7464], ["Hf", 0.1921, 0.9153, 0.3574], ["Hf", 0.7096, 0.075, 0.8187], ["Hf", 0.718, 0.3901, 0.3094], ["O", 0.4355, 0.1702, 0.5272], ["O", 0.1646, 0.745, 0.6611], ["Ge", 0.2264, 0.5563, 0.6004], ["O", 0.4124, 0.9221, 0.5232], ["O", 0.1592, 0.434, 0.7989], ["Hf", 0.3514, 0.6869, 0.3859], ["O", 0.3398, 0.286, 0.396], ["O", 0.3898, 0.9566, 0.6548], ["O", 0.9697, 0.4479, 0.4751], ["O", 0.9436, 0.7032, 0.7205], ["Hf", 0.9748, 0.022, 0.3321], ["O", 0.3397, 0.3645, 0.2711], ["Hf", 0.0781, 0.1925, 0.5779], ["Hf", 0.0349, 0.2403, 0.8102], ["Hf", 0.2982, 0.1272, 0.7808], ["O", 0.3575, 0.3229, 0.6205], ["Hf", 0.0237, 0.6015, 0.3331], ["Hf", 0.2527, 0.8316, 0.5839], ["O", 0.6464, 0.9874, 0.7365], ["O", 0.6975, 0.6572, 0.3927], ["O", 0.1565, 0.3668, 0.4281], ["O", 0.5508, 0.3029, 0.2559], ["Hf", 0.3742, 0.2337, 0.3151], ["O", 0.6154, 0.44, 0.596], ["O", 0.561, 0.3657, 0.3566], ["Ge", 0.995, 0.3205, 0.4541], ["O", 0.4113, 0.4544, 0.4837], ["O", 0.6901, 0.185, 0.3172], ["Ge", 0.6198, 0.3377, 0.8031], ["O", 0.8376, 0.8983, 0.7169], ["O", 0.5895, 0.6876, 0.5504], ["O", 0.7633, 0.3244, 0.5514], ["O", 0.5231, 0.8477, 0.326], ["O", 0.3785, 0.4107, 0.7353], ["O", 0.7318, 0.9062, 0.826], ["O", 0.836, 0.548, 0.37], ["O", 0.9494, 0.1688, 0.296], ["Ge", 0.672, 0.7434, 0.6159], ["O", 0.1974, 0.5335, 0.6775], ["O", 0.5915, 0.6368, 0.6769], ["O", 0.1446, 0.5754, 0.3847], ["O", 0.8896, 0.8192, 0.4619], ["O", 0.8022, 0.9449, 0.3837], ["O", 0.9132, 0.4512, 0.653], ["Hf", 0.8258, 0.0584, 0.6768], ["O", 0.2734, 0.0179, 0.4324], ["O", 0.2289, 0.6925, 0.8792], ["Ge", 0.8773, 0.7149, 0.4018], ["O", 0.6871, 0.8999, 0.6301], ["O", 0.8797, 0.6117, 0.527], ["O", 0.1483, 0.1556, 0.8023], ["Ge", 0.4177, 0.5342, 0.2854], ["O", 0.9492, 0.5167, 0.7845], ["O", 0.9029, 0.1751, 0.7491], ["O", 0.3022, 0.5997, 0.284], ["Ge", 0.1987, 0.2401, 0.4407], ["O", 0.8019, 0.8854, 0.2815], ["O", 0.1732, 0.9638, 0.7233], ["Hf", 0.8611, 0.9976, 0.47], ["O", 0.0498, 0.0979, 0.4138], ["O", 0.5324, 0.9721, 0.8587], ["Hf", 0.5105, 0.4094, 0.6807], ["O", 0.4393, 0.5622, 0.3622], ["Hf", 0.5478, 0.0999, 0.7052], ["O", 0.2262, 0.7417, 0.7636], ["Ge", 0.7349, 0.4606, 0.5409], ["O", 0.8435, 0.5428, 0.2567], ["O", 0.2396, 0.9678, 0.8454], ["O", 0.1098, 0.8999, 0.6069], ["O", 0.8663, 0.2134, 0.4055], ["O", 0.8806, 0.1807, 0.8637], ["O", 0.9682, 0.995, 0.5398], ["O", 0.387, 0.0603, 0.316], ["O", 0.9258, 0.2183, 0.6148], ["O", 0.6233, 0.4267, 0.4822], ["O", 0.454, 0.2533, 0.8278], ["O", 0.9629, 0.195, 0.5048], ["Hf", 0.5294, 0.4766, 0.4201], ["O", 0.7299, 0.4524, 0.8525], ["Hf", 0.9711, 0.8171, 0.5421], ["Hf", 0.1135, 0.6386, 0.4744], ["O", 0.1311, 0.6202, 0.5648], ["O", 0.1393, 0.8136, 0.5124], ["Hf", 0.6489, 0.7752, 0.7546], ["O", 0.0487, 0.7256, 0.4089], ["O", 0.3943, 0.9905, 0.7647], ["O", 0.9708, 0.8429, 0.3486], ["O", 0.3736, 0.7161, 0.5902], ["O", 0.1739, 0.0771, 0.3167], ["O", 0.7072, 0.1709, 0.6541], ["O", 0.3034, 0.6749, 0.4717], ["O", 0.7023, 0.6693, 0.7959], ["O", 0.5453, 0.0884, 0.4287], ["Hf", 0.9907, 0.8847, 0.6782], ["Ge", 0.264, 0.8739, 0.712], ["Ge", 0.4116, 0.0483, 0.477], ["O", 0.8406, 0.7686, 0.6134], ["O", 0.9705, 0.763, 0.8538], ["Hf", 0.8438, 0.6147, 0.8005], ["Hf", 0.5071, 0.7918, 0.5128], ["O", 0.0173, 0.0754, 0.6513], ["O", 0.1451, 0.7698, 0.2967], ["Ge", 0.8347, 0.3049, 0.614], ["Hf", 0.6487, 0.7797, 0.3442], ["Hf", 0.4294, 0.336, 0.543], ["O", 0.1801, 0.4001, 0.5732], ["Hf", 0.3416, 0.8587, 0.836], ["O", 0.3332, 0.8523, 0.3806], ["O", 0.4526, 0.703, 0.7752], ["Ge", 0.8634, 0.2334, 0.3307], ["O", 0.5335, 0.7615, 0.4281], ["Hf", 0.0323, 0.5813, 0.7116], ["O", 0.5825, 0.6506, 0.269], ["H", 0.5455, 0.2662, 0.2175], ["H", 0.3263, 0.672, 0.2566], ["H", 0.7877, 0.8479, 0.2432], ["H", 0.8249, 0.6108, 0.2422], ["H", 0.141, 0.9105, 0.8501], ["H", 0.1542, 0.6134, 0.8622], ["H", 0.7812, 0.8834, 0.8528], ["H", 0.9883, 0.7361, 0.8907]]}, "definitions": "The barrier for holes is the channel's valence edge less the insulator's, and that for electrons is the insulator's conduction edge less the channel's. By our own rule, the glass's valence edge passes over one filled level for every 20 anions, which in oxides usually puts it 0.2 to 0.7 eV under the highest, and with nitrogen can put it further. Its conduction edge passes over up to as many empty levels that are spread over fewer than ten atoms.", "run_times": ["r²SCAN and HSE06 on the channel in our DFT code, 2 runs (3 to 12 atoms): 10 to 58 s each on 16 vCPUs (AMD EPYC).", "melt, quench and vibrations of the glass with PET-MAD, 6 runs (102 atoms): 838 to 933 s each on 4 vCPUs (Intel Xeon).", "r²SCAN relaxation of the glass in our DFT code, 6 runs (102 atoms): 213 to 309 s each on 16 vCPUs (AMD EPYC).", "levels of the glass in our DFT code, once with HSE06 and twice with dielectric-dependent PBE0, 6 runs (102 atoms): 456 to 827 s each on 16 vCPUs (AMD EPYC, Intel Xeon).", "melt and quench of the film with PET-MAD, 16 runs (132 atoms): 987 to 2,175 s each on 4 vCPUs (AMD EPYC, Intel Xeon).", "relaxation of the sheet on the film with PET-MAD and D3, 16 runs (168 atoms): 378 to 940 s each on 4 vCPUs (AMD EPYC, Intel Xeon).", "r²SCAN+rVV10 relaxation of the stack in our DFT code, 16 runs (168 atoms): 111 to 201 s each on 16 vCPUs (AMD EPYC)."]}